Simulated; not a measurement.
{"formula": "Cs2NaFeF6", "space_group": "Fm-3m", "property": "refractive index and optical absorption", "method": {"name": "r²SCAN+U by independent particles, moved to HSE06's gap, without excitons, local fields, phonons or spin–orbit coupling", "program": "dft", "known_error": "We have no test on magnets, and in our tests on 54 other crystals with direct gaps over 1.2 eV, it missed the refractive index measured below the gap by 3% on average."}, "notes": ["In a magnet one shift for all transitions is crude, and those within an ion's own shell, which colour many such crystals, are missing.", "The onsets share the error of HSE06's gap. In our tests on 44 magnetic insulators of 3d metals, HSE06 missed the measured gap, mostly an edge of absorption, by 0.7 eV on average, and was usually too wide.", "The remaining notes are on the crystal's structure and ground state.", "The measured crystal that matches it was made under high pressure, and may be only metastable at normal pressure.", "In our tests on five chlorides and bromides, the gap in r²SCAN with a U was up to 1.5 eV too narrow. We have tested no fluoride, whose gap may be several eV too narrow.", "r²SCAN+U can choose the wrong magnetic order, or give one to a crystal that really has none."], "structure": {"cell": {"a": 8.721}, "sites": [["Cs", "8c", 0.25, 0.25, 0.25], ["Na", "4a", 0, 0, 0], ["Fe", "4b", 0.5, 0.5, 0.5], ["F", "24e", 0.275, 0, 0]], "relaxed_in": "r²SCAN+U (U = 2.5 eV on Fe)", "starting_structure": "a measured one from the Crystallography Open Database"}, "values": {"refractive_index_at_long_wavelengths": 1.54, "electronic_permittivity": 2.37, "refractive_index_at_589_nm": 1.55, "abbe_number": 61, "onset_of_direct_absorption_at_1_per_μm_eV": 6.07, "onset_above_band_gap_eV": 0.76, "onset_of_direct_absorption_at_10_per_μm_eV": 6.13, "direct_absorption_at_589_nm_per_μm": 0, "efficiency_of_an_ideal_solar_cell_0.5_μm_thick_by_direct_absorption_percent": 0.0}, "ground_state": {"method": "r²SCAN+U", "program": "dft", "energy_above_hull_meV_per_atom": 0, "magnetic_order": "antiferromagnetic"}, "notes_on_the_results": {"notes": ["Every transition is moved up by 1.33 eV, which makes the least direct gap 5.31 eV, as in HSE06. That is also its band gap.", "The transition across r²SCAN+U's least direct gap is forbidden or nearly so: its Kane energy 2|p|²/m is under 0.01 eV. No transition at that point up to 3.0 eV higher has a mean Kane energy of 1 eV.", "Direct absorption that is under 1 per μm, but can still matter in a thick piece, begins at the least direct gap of 5.31 eV.", "The polarisations' onsets lie close together: their spread, from where one reaches 1 per μm to where all do, is 0.02 eV.", "Up to 12 eV, the mean ε₂, smoothed, has peaks of 1.7 at 6.6 eV, 0.70 at 7.3 eV and 3.1 at 8.7 eV."]}, "run_times": {"this_property": ["HSE06 single point with band energies (20 atoms, 3×3×3 k-mesh, bands at 5 k-points, spin-polarised): 43 s on 16 vCPUs (AMD EPYC).", "r²SCAN+U single point with independent-particle optics, 2 runs (20 atoms, 108 k-points, spin-polarised): 22 s (1 k-point for the optics, 48 empty bands) and 6.6 min (78 empty bands) on 16 vCPUs (AMD EPYC).", "Together these used 2.0 vCPU-hours."]}}